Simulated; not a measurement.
{"formula": "Cd3(SeO3)2(SeO4)", "space_group": "P2_1", "property": "spin–orbit splittings at the band edges", "method": {"name": "r²SCAN with spin–orbit coupling", "program": "dft", "known_error": "In our tests on 11 semiconductors with no atom heavier than tellurium, r²SCAN's split-off energies were typically 5% under the measured ones (in Carrier and Wei, arXiv:cond-mat/0403409), while its gaps are usually too narrow, and its spin splittings have had only one test against measurement (Sakano et al., arXiv:1205.3005)."}, "notes": ["The bands, and so the gap, were made self-consistent with spin–orbit coupling, with no atom moved.", "The remaining notes are on the crystal's structure and ground state.", "The gap in r²SCAN is typically 20 to 30% too narrow, by our tests."], "values": {"r²SCAN_gap_without_the_coupling_eV": 3.93, "r²SCAN_gap_with_the_coupling_eV": 3.93, "valence_top_at": "Γ", "conduction_bottom_at": "Γ", "valence_spin_splitting_meV": 0, "valence_spin_splitting_coefficient_α_eV_Å": "under 0.05", "conduction_spin_splitting_meV": 0, "conduction_spin_splitting_coefficient_α_eV_Å": "under 0.05"}, "measured": ["Measured: band gap 4.39 eV (298 K, UV-vis diffuse reflectance)."], "structure": {"cell": {"a": 8.356, "b": 5.381, "c": 10.809, "beta": 108.68}, "sites": [["Cd", "2a", 0.006, 0, 0.3739], ["Cd", "2a", 0.0297, 0.0134, 0.8859], ["Cd", "2a", 0.3631, 0.978, 0.6989], ["Se", "2a", 0.2515, 0.4746, 0.4544], ["Se", "2a", 0.2716, 0.5366, 0.9288], ["Se", "2a", 0.3463, 0.9924, 0.2174], ["O", "2a", 0.0874, 0.3858, 0.3218], ["O", "2a", 0.117, 0.6407, 0.9884], ["O", "2a", 0.1595, 0.7063, 0.5209], ["O", "2a", 0.1596, 0.3269, 0.8123], ["O", "2a", 0.2128, 0.8503, 0.2771], ["O", "2a", 0.2201, 0.2369, 0.5498], ["O", "2a", 0.2503, 0.1548, 0.0868], ["O", "2a", 0.2588, 0.7914, 0.8327], ["O", "2a", 0.4627, 0.1841, 0.3321], ["O", "2a", 0.4713, 0.7843, 0.1829]], "relaxed_in": "r²SCAN", "starting_structure": "a measured one from the Crystallography Open Database"}, "ground_state": {"method": "r²SCAN", "program": "dft", "energy_above_hull_meV_per_atom": 0, "magnetic_order": "none"}, "notes_on_the_results": {"notes": ["Without the coupling, neither edge is a threefold level that lies clear of the other bands, so no split-off energy is given.", "Spins at the valence edge: the band's two branches lie within 1 meV of each other. Near Γ they have no splitting that is linear in k, or one with a coefficient under 0.05 eV Å. The fit gives about 0.020, which is too small to be resolved here.", "Spins at the conduction edge: the band's two branches lie within 1 meV of each other. Near Γ they have no splitting that is linear in k, or one with a coefficient under 0.05 eV Å. The fit gives about 0.022, which is too small to be resolved here."]}, "run_times": {"this_property": ["r²SCAN+SOC single point with band energies (32 atoms, 24 k-points, with a search for the band edges over many further k-points): 3.0 min on 16 vCPUs (AMD EPYC)."]}}